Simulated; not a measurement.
{"formula": "Ho3Al2", "space_group": "P4_2/mnm", "property": "surface energy and work function", "of": {"face": "(1 0 0)", "termination": "half a plane of Ho, with 2 Al at 0.97 Å beneath it as cut"}, "method": {"name": "r²SCAN on a slab", "program": "our DFT code", "known_error": "In our r²SCAN tests on four faces of Fe and Ni, work functions were 0.25 to 1.0 eV too low, and Fe's mean surface energy matched measurement; other magnets' are untested."}, "notes": ["The slab was started in the crystal's magnetic order, and no other was tried at the face.", "The surface stress is rough: in our test on one face of a metal, it went from 0.8 to 1.9 N/m with the mesh and the thickness.", "The cut leaves half of one plane on each side, and a face that ends in a whole plane can have very different values.", "The cut breaks 19.4 Ho–Al (3.09 to 3.29 Å), 14.6 Ho–Ho (3.49 to 3.64 Å) and 3.2 Al–Al (2.74 Å) bonds per nm², for the two new faces together.", "The slab is bare and stoichiometric. A learned potential (PET-OMat) chose its cut and starting positions, from which r²SCAN relaxed it. A reconstruction may have been missed, and no other thickness was tried.", "The remaining notes are on the crystal's structure and ground state.", "Ho is calculated as trivalent, with its 4f electrons held in the core, so their moment and levels are left out. Its PAW file is pslibrary's, regenerated with an added f projector that was set by agreement with VASP."], "caution": "The crystal's structure or ground state is in some doubt; see the notes after the results.", "values": {"surface_energy_J_per_m2": 1.24, "work_function_eV": 3.33, "tensile_surface_stress_averaged_over_directions_N_per_m": 0.7, "outer_atoms_move_out_from_slab_middle_A": {"Ho": -0.28}}, "structure": {"cell": {"a": 8.17, "c": 7.557}, "sites": [["Ho", "4d", 0, 0.5, 0.25], ["Ho", "4f", 0.1511, 0.1511, 0], ["Ho", "4g", 0.2979, 0.7021, 0], ["Al", "8j", 0.3815, 0.3815, 0.1958]], "relaxed_in": "r²SCAN", "starting_structure": "a calculated one from the Materials Project", "slab": {"atoms": 80, "thickness_A": 16.3, "surface_cell": {"a": 7.56, "b": 16.34, "gamma": 90.0}}}, "ground_state": {"method": "r²SCAN", "program": "our DFT code", "energy_above_hull_meV_per_atom": 14, "magnetic_order_without_4f_moments": "antiferromagnetic"}, "notes_on_the_results": {"notes": ["Another cut of this face gives 1.23 J/m², as the mean of its two sides.", "The remaining notes are on the crystal's structure and ground state.", "Only some starts reach its moments, and DFT often gives such a metal moments that the real one lacks, so this one's may not be real. In the real crystal, ordered 4f spins can induce such weak moments, and set their order."]}, "run_times": {"this_property": ["The learned potential PET-OMat, first guess at the structure, which DFT may not use (20 atoms): 15 s on 4 vCPUs (AMD EPYC).", "The learned potential PET-OMat, screening and relaxations of candidate slabs, 4 runs: from 69 s (at most 179 atoms, 1 face) to 4.3 min (at most 96 atoms, 13 faces) on 16 vCPUs (AMD EPYC), summing to 8.1 min.", "Our DFT code, r²SCAN relaxation in a fixed cell, 4 runs (spin-polarised, cell with vacuum): from 4.0 min (40 atoms, 25 k-points, 6 steps) to 15 min (80 atoms, 15 k-points, 5 steps) on 16 vCPUs (AMD EPYC), summing to 33 min.", "Our DFT code, r²SCAN single point, 8 runs (spin-polarised): from 2.6 min (20 atoms, 441 k-points) to 25 min (80 atoms, 32 k-points, cell with vacuum) on 16 vCPUs (AMD EPYC), summing to 73 min.", "Together these used 30 vCPU-hours.", "These runs were for 4 cuts of its faces together."]}}